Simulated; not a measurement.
{"formula": "NH4CdPO4·H2O", "space_group": "Pnma", "property": "Bader charges", "method": {"name": "r²SCAN+rVV10, with Bader's analysis of the density", "program": "our DFT code", "known_error": "In our tests on over 100 crystals, our DFT code's and VASP's mean charges of an element differed by 0.01 e in the median, and by about 0.3 e at most, in perchlorates, where our DFT code's match a calculation with all the electrons."}, "notes": ["Sites are numbered by element in the order of the structure's list, and are given only where an element's atoms differ by 0.05 e or more.", "A Bader charge is not an oxidation state: in a salt it's usually smaller, and in an alloy it also counts how the atoms share the space.", "Our own script averages the atoms' charges, and gives any maximum of the density on a bond between two like atoms of a non-metal or metalloid to those atoms.", "The remaining notes are on the crystal's structure and ground state.", "The gap in r²SCAN+rVV10 is typically 20 to 30% too narrow, by our tests."], "structure": {"cell": {"a": 17.821, "b": 5.782, "c": 4.915}, "sites": [["N", "4c", 0.0131, 0.25, 0.247], ["H", "4c", 0.4816, 0.25, 0.0735], ["H", "4c", 0.4791, 0.25, 0.4261], ["H", "8d", 0.0456, 0.1034, 0.2451], ["H", "8d", 0.1479, 0.1161, 0.8212], ["Cd", "4c", 0.235, 0.25, 0.3682], ["P", "4c", 0.3547, 0.25, 0.79], ["O", "4c", 0.1412, 0.25, 0.7015], ["O", "4c", 0.335, 0.25, 0.0905], ["O", "4c", 0.4404, 0.25, 0.7521], ["O", "8d", 0.1796, 0.5356, 0.141]], "relaxed_in": "r²SCAN+rVV10", "starting_structure": "a calculated one from the Materials Project"}, "values": {"mean_charges_e": {"N": -1.2, "H": 0.55, "Cd": 1.41, "P": 3.85, "O": -1.47}, "charges_of_unlike_sites_e": {"H1": 0.53, "H2": 0.53, "H3": 0.48, "H4": 0.63, "O1": -1.24, "O2": -1.54, "O3": -1.55, "O4": -1.51}, "mean_basin_volumes_Å3": {"N": 16.8, "H": 2.3, "Cd": 14.2, "P": 2.8, "O": 15.8}}, "ground_state": {"method": "r²SCAN+rVV10", "program": "our DFT code", "energy_above_hull_meV_per_atom": 0, "magnetic_order": "none"}, "run_times": {"this_property": ["Our DFT code, r²SCAN+rVV10 single point with Bader charges (56 atoms, 100 k-points): 29 s on 16 vCPUs (AMD EPYC)."]}}